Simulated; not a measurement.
{"formula": "BaSnN2", "space_group": "I-42d", "property": "large polarons", "method": {"name": "r²SCAN, by Fröhlich's model and Feynman's solution of it, from the band masses, the Born charges and the vibrations at Γ", "program": "dft", "known_error": "In our tests on six simple semiconductors and halides, the electrons' coupling lay within 20% of the value that follows from measurements in five (listed by Devreese, arXiv:cond-mat/0004497) and was half of it in CuCl (whose measured phonon we took from memory), and holes, edges of d or f bands and compounds of Pb, Bi or Po weren't tested."}, "notes": ["Spin–orbit coupling is left out. Where an edge is made of the levels of Sn, other than s levels, it can change that carrier's mass severalfold, and the other values change with the mass.", "Masses are in electron masses, at the polar phonons' energy from each band edge, and α is the Fröhlich coupling. The model leaves out short-range forces, which can trap a carrier whatever its α.", "Here k is in the reciprocal vectors of the cell that is given.", "The remaining notes are on the crystal's structure and ground state.", "The gap in r²SCAN is typically 20 to 30% too narrow, by our tests."], "caution": "Some of these results are doubtful; see the notes after them.", "structure": {"cell": {"a": 6.135, "c": 7.884}, "sites": [["Ba", "4a", 0, 0, 0], ["Sn", "4b", 0, 0, 0.5], ["N", "8d", 0.3362, 0.25, 0.125]], "relaxed_in": "r²SCAN", "starting_structure": "a calculated one from the Alexandria database"}, "values": {"electron_frohlich_coupling": 1.05, "electron_polaron_binding_meV": 50, "electron_polaron_mass_m_e": 0.39, "hole_frohlich_coupling": 2.33, "hole_polaron_binding_meV": 113, "hole_polaron_mass_m_e": 2.5, "mean_longitudinal_polar_phonon_meV": 47}, "ground_state": {"method": "r²SCAN", "program": "dft", "energy_above_hull_meV_per_atom": 82, "magnetic_order": "none"}, "notes_on_the_results": {"notes": ["ε∞ is 6.25 and ε₀ is 18.0, and 1/ε∞ − 1/ε₀, as a mean over directions, is 0.105. The longitudinal polar modes that screen most lie between 17 and 85 meV. One mean stands for them only roughly.", "Electrons, at Γ: the conductivity mass is 0.32, and α uses ⟨√m⟩² = 0.32. Summed over the polar modes, α is 1.05, and with a mean phonon of 47 meV the length √(ħ/2mω) is 15.9 Å. The polaron is bound by 50.0 meV, and its mass is 0.39.", "Holes, at a point near k = (0.14, 0.14, 0): the conductivity mass is 1.5, and α uses ⟨√m⟩² = 1.6. Summed over the polar modes, α is 2.33, and with a mean phonon of 47 meV the length √(ħ/2mω) is 7.1 Å. The polaron is bound by 113 meV, and its mass is 2.5. With the band's anisotropy, the coupling is taken to add to the polaron's mass as α = 2.65 would in a round band. By direction and band, the masses run from about 0.88 to 3.1 or more, so one mass stands for them only roughly. At Γ the valence bands are within 0.03 eV of this edge, which a parabola with that conductivity mass wouldn't be, so the holes' values are rough."]}, "run_times": {"this_property": ["r²SCAN DFPT Γ-point phonons, permittivity and Born charges with their ground state (8 atoms, 5×5×5 k-mesh, further k-points of its own for the field's response): 48 s on 16 vCPUs (Intel Xeon).", "r²SCAN single point with band energies, 2 runs (8 atoms, 75 k-points): 24 s (bands at 49 k-points) and 27 s (bands at 92 k-points) on 4 vCPUs (Intel Xeon).", "Together these used 16 vCPU-minutes."]}}